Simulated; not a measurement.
{"formula": "Li2BeF4", "space_group": "R-3", "property": "phonon spectrum", "method": {"name": "harmonic phonons by finite displacements in r²SCAN", "program": "The DFT code for the forces and phonopy 4.13 for the interpolation, with our own scripts for the force constants and sums", "known_error": "In our tests of r²SCAN on insulators without moments, the highest optical frequency at Γ, without any longitudinal shift, was typically 1.3% from the measured one (91 crystals) and the entropy at 298 K 1.2% (62), with nine in ten within about 6 and 4%, but one soft polar mode was 30% too low."}, "notes": ["The force constants are from frozen waves at 4 distinct wavevectors, on a superlattice that is at least 16 Å across.", "The LO–TO splitting is from Born charges and ε∞ found by perturbation theory with r²SCAN.", "The optical frequencies at Γ are without the shift of the longitudinal modes.", "The sums over the modes are given whether or not the crystal survives to each temperature, and leave out anharmonicity and thermal expansion.", "An instability between the calculated wavevectors could be missed, as could a weak one to a uniform strain.", "The Debye temperature is that of a Debye spectrum with the same mean frequency, and can lie far from the usual one, which rests on the sound waves.", "The dispersion's lines are in the reciprocal axes of the conventional cell, and run from Γ up to the wave that doubles the primitive cell. A point with * is interpolated, which is least sure for the lowest branches, and can make a real mode imaginary. At ζ = 0 the longitudinal modes have their shift for that direction. Only the lowest and the highest modes are listed, and … stands for the rest.", "Wavevectors q are in the reciprocal axes of the conventional cell. After ≡ comes the shortest equivalent one.", "The remaining notes are on the crystal's structure and ground state.", "The gap of a halide in r²SCAN is typically 25 to 35% too narrow, by our tests."], "structure": {"cell": {"a": 13.257, "c": 8.856}, "sites": [["Li", "18f", 0.0168, 0.2078, 0.0851], ["Li", "18f", 0.0209, 0.2148, 0.4183], ["Be", "18f", 0.0157, 0.2122, 0.7504], ["F", "18f", 0.0057, 0.3237, 0.7512], ["F", "18f", 0.0762, 0.2046, 0.8963], ["F", "18f", 0.0827, 0.21, 0.6067], ["F", "18f", 0.1055, 0.2158, 0.2521]], "relaxed_in": "r²SCAN", "starting_structure": "a measured one from the Crystallography Open Database"}, "values": {"has_imaginary_modes": false, "highest_frequency_cm-1": 920, "optical_frequencies_at_gamma_cm-1": [68, 68, 79, 97, 98, 99, 104, 104, 106, 106, 116, 119, 119, 121, 121, 128, 132, 132, 143, 147, 147, 154, 154, 154, 166, 171, 171, 176, 189, 189, 205, 213, 213, 252, 252, 254, 254, 254, 257, 268, 274, 274, 296, 296, 305, 308, 326, 328, 328, 338, 338, 346, 354, 357, 357, 362, 362, 375, 375, 379, 380, 380, 387, 433, 433, 433, 438, 449, 449, 454, 460, 460, 463, 463, 465, 469, 469, 472, 472, 475, 479, 482, 485, 485, 493, 493, 501, 503, 503, 503, 507, 507, 519, 519, 520, 520, 529, 529, 536, 567, 603, 603, 638, 638, 641, 778, 780, 780, 790, 798, 798, 805, 814, 814, 823, 823, 835, 861, 861, 864, 871, 877, 877], "highest_longitudinal_frequency_at_gamma_cm-1": 920, "frequencies_at_zone_boundary_cm-1": {"q = (0, 1/2, 1) ≡ (1/2, 1/2, 0)": [48, 61, 71, 72, 90, 93, 93, 96, 101, 102, 105, 106, 112, 118, 123, 125, 127, 128, 132, 136, 139, 142, 144, 147, 150, 152, 153, 162, 163, 170, 187, 189, 193, 203, 209, 224, 239, 247, 250, 251, 255, 255, 260, 262, 276, 287, 288, 300, 313, 319, 322, 324, 334, 336, 345, 348, 350, 356, 358, 366, 372, 376, 377, 383, 387, 395, 432, 436, 437, 442, 450, 453, 454, 459, 461, 462, 467, 473, 475, 476, 477, 480, 482, 485, 488, 488, 493, 494, 501, 502, 506, 508, 509, 510, 514, 516, 518, 520, 522, 525, 528, 531, 600, 608, 614, 618, 635, 635, 781, 790, 790, 799, 801, 804, 806, 810, 821, 823, 825, 835, 860, 862, 866, 893, 896, 901], "q = (1/2, 0, 1/2)": [63, 64, 71, 72, 86, 88, 93, 97, 98, 102, 109, 109, 112, 112, 125, 125, 130, 132, 136, 139, 140, 145, 148, 150, 152, 155, 161, 163, 176, 180, 184, 188, 203, 206, 211, 230, 239, 241, 250, 252, 258, 260, 261, 266, 270, 275, 279, 287, 307, 312, 315, 321, 331, 334, 340, 342, 350, 358, 359, 360, 369, 374, 382, 386, 393, 397, 429, 433, 442, 444, 452, 453, 458, 460, 465, 465, 466, 470, 471, 474, 477, 481, 481, 482, 487, 488, 494, 498, 500, 501, 504, 505, 511, 512, 516, 517, 519, 522, 526, 527, 531, 533, 606, 608, 618, 624, 628, 635, 781, 785, 790, 795, 802, 803, 810, 814, 817, 827, 829, 831, 834, 848, 883, 892, 905, 908], "q = (0, 0, 3/2) ≡ (0, 1, 1/2)": [87, 87, 88, 88, 95, 96, 102, 102, 104, 104, 107, 110, 124, 125, 125, 125, 130, 130, 140, 140, 143, 146, 146, 147, 165, 169, 169, 173, 173, 178, 184, 190, 190, 203, 205, 205, 240, 240, 241, 241, 242, 255, 255, 261, 266, 266, 268, 301, 319, 319, 320, 320, 328, 329, 335, 335, 336, 340, 340, 362, 377, 384, 385, 385, 396, 396, 439, 443, 443, 448, 448, 454, 463, 463, 469, 469, 471, 471, 474, 474, 481, 484, 486, 486, 493, 496, 496, 499, 499, 506, 508, 509, 509, 510, 510, 514, 519, 519, 520, 520, 522, 531, 609, 610, 610, 614, 626, 626, 791, 791, 798, 800, 800, 806, 808, 814, 814, 819, 819, 821, 868, 868, 868, 891, 896, 896]}, "dispersion_cm-1": {"(ζ, 0, 0)": {"ζ = 0": [0, 0, 0, 68, 68, 79, 97, 98, 99, 105, 105, 106, 106, 116, 119, 120, 121, 121, 128, 132, 132, "…", 864, 870, 871, 877, 913], "ζ = 3/4*": [57, 61, 80, 82, 85, 91, 94, 96, 102, 103, 105, 108, 110, 115, 117, "…", 861, 876, 888, 896, 901], "ζ = 3/2": [48, 61, 71, 72, 90, 93, 93, 96, 101, 102, 105, 106, 112, 118, 123, "…", 862, 866, 893, 897, 901]}, "(ζ, ζ, 0)": {"ζ = 0": [0, 0, 0, 68, 68, 79, 97, 98, 99, 105, 105, 106, 106, 116, 119, 120, 121, 121, 128, 132, 132, "…", 864, 870, 871, 877, 913], "ζ = 1/3*": [39, 45, 71, 83, 88, 93, 94, 96, 100, 101, 103, 104, 109, 112, 116, "…", 863, 867, 887, 895, 905], "ζ = 1/2": [48, 61, 71, 72, 90, 93, 93, 96, 101, 102, 105, 106, 112, 118, 123, "…", 862, 866, 893, 897, 901]}, "(0, 0, ζ)": {"ζ = 0": [0, 0, 0, 68, 68, 79, 97, 98, 99, 105, 105, 106, 106, 119, 119, 121, 121, 122, 128, 132, 132, 143, 147, 147, "…", 861, 861, 863, 871, 877, 877, 920], "ζ = 3/4*": [76, 76, 77, 83, 83, 85, 91, 91, 96, 96, 99, 105, 112, 112, 113, 123, 129, 129, 135, 135, 136, 142, 142, "…", 831, 831, 843, 843, 891, 893, 893, 907], "ζ = 3/2": [87, 87, 88, 88, 95, 96, 102, 102, 104, 104, 107, 110, 124, 125, 125, 125, 130, 130, 140, 140, 143, 146, 146, "…", 821, 868, 868, 868, 891, 896, 896]}}, "density_of_states": {"bin_width_cm-1": 50, "percent_of_modes": [1, 6, 12, 7, 5, 7, 7, 7, 4, 14, 11, 0, 4, 0, 0, 4, 6, 3, 1]}, "mean_frequency_cm-1": 401, "mean_frequency_by_element_cm-1": {"Li": 438, "Be": 715, "F": 303}, "debye_temperature_of_the_mean_frequency_K": 768, "widest_gap_cm-1": 134, "branch_groups": [{"branches": 36, "range_cm-1": [0, 230], "kinetic_energy_percent": {"F": 85}}, {"branches": 30, "range_cm-1": [237, 398], "kinetic_energy_percent": {"F": 75, "Li": 21}}, {"branches": 42, "range_cm-1": [429, 642], "kinetic_energy_percent": {"Li": 62, "F": 38}}, {"branches": 18, "range_cm-1": [776, 920], "kinetic_energy_percent": {"Be": 80, "F": 17}}], "zero_point_energy_meV_per_atom": 74.5, "vibrational_free_energy_meV_per_atom": {"50 K": 74, "100 K": 73, "200 K": 65, "298 K": 50, "600 K": -31, "1000 K": -192}, "vibrational_entropy_J_per_K_mol_atoms": {"50 K": 1.2, "100 K": 4.4, "200 K": 11.5, "298 K": 17.9, "600 K": 32.4, "1000 K": 44.4}, "isochoric_heat_capacity_J_per_K_mol_atoms": {"50 K": 2.7, "100 K": 7.0, "200 K": 13.9, "298 K": 18.0, "600 K": 22.7, "1000 K": 24.1}, "isochoric_specific_heat_at_298_K_J_per_g_K": 1.28, "mean_on_site_force_constant_N_per_m": {"Li": 86, "Be": 303, "F": 144}, "rms_displacement_along_one_axis_at_298_K_Å": {"Li": 0.127, "Be": 0.108, "F": 0.128}, "rms_displacement_along_one_axis_at_0_K_Å": {"Li": 0.083, "Be": 0.064, "F": 0.067}, "rms_displacement_by_axis_at_298_K_Å": {"Li": {"c": 0.119, "perpendicular to c": 0.131}, "Be": {"c": 0.101, "perpendicular to c": 0.112}, "F": {"c": 0.118, "perpendicular to c": 0.133}}}, "measured": ["Measured: heat capacity 135.3 J/(mol K), or 19.33 J/(K·mol of atoms) (298 K).", "Measured: heat capacity 135.3 J/(mol K) (298 K).", "Measured: standard entropy 130.54 J/(mol K).", "Measured: standard entropy 130.6 J/(mol K) (298 K)."], "ground_state": {"method": "r²SCAN", "program": "dft", "energy_above_hull_meV_per_atom": 0, "magnetic_order": "none"}, "notes_on_the_results": {"notes": ["The zone's boundary is listed only where a wave doubles the cell. The softest mode there has 79% of its kinetic energy on F and 13% on Li, and moves the atoms mostly perpendicular to c. F moves furthest."]}, "run_times": {"this_property": ["r²SCAN single point (42 atoms, 32 k-points): 17 s on 4 vCPUs (AMD EPYC).", "r²SCAN single point, 189 runs: from 9 s (42 atoms, 32 k-points) to 30 s (84 atoms, 16 k-points) on 16 vCPUs, summing to 58 min.", "r²SCAN DFPT permittivity and Born charges with their ground state (42 atoms, 3×3×3 k-mesh, further k-points of its own for the field's response): 17 s on 16 vCPUs (AMD EPYC).", "phonopy, phonon spectrum and thermal properties from given force constants (42 atoms): 12 s on 4 vCPUs (AMD EPYC).", "phonopy, phonon density of states from given force constants (42 atoms): 4 s on 4 vCPUs (AMD EPYC).", "phonopy, phonon dispersion from given force constants (42 atoms): 2 s on 4 vCPUs (AMD EPYC).", "Together these used 15 vCPU-hours."]}}